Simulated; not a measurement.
{"series": "on α-cristobalite SiO₂(101) with 4.9 single silanols per nm²: first CuL₂ binds at O–H and loses L as HL; and in this step H₂ replaces the grafted group's L with H, releasing HL", "what_changes": "the ligand L", "about": "These values are gathered from the members' own records, and the series may have further members that aren't given here. A pair of members is compared in the methods that have both. The methods disagree on it if two put it in opposite orders, each by more than any stated margin, and it's otherwise too close to tell if one is within that margin. Signs are counted likewise. A percentage is null where the mean size is within the margin. Agreement between methods doesn't show that they're right.", "quantities": [{"quantity": "the barrier from the lowest earlier minimum on the surface to the saddle, in eV", "methods_and_checks": [{"for": ["acac", "dmap"], "about": "Plane-wave PAW DFT on slabs in the DFT code, with no zero-point terms. A learned potential proposed the structures, r²SCAN+rVV10 converged them, and any other method is a single point on those. This sort of step missed our check against measurements. Against 4 measured apparent activation energies, of silanes with silica's OH and of water with Al–CH₃, with zero-point terms added, r²SCAN+rVV10 was off by 0.27 eV on average (31% of their mean size), and too low in 2. On the same structures the error was 0.26 eV (30%) in HSE06-D3(BJ), 0.28 eV (33%) in rev-vdW-DF2, 0.48 eV (56%) in RPBE. Of 5 differences over 0.3 eV between those cases, r²SCAN+rVV10 had the right sign in 3, and was off by 0.45 eV (55%) on average. One reference was measured in supercritical CO₂, and one is our slope through two measured rates. No barrier of a metal precursor, or on a nitride, was checked. As a rough test of energies, one molecule's ligand exchanges in r²SCAN+rVV10 released this share of a whole cycle's measured heat, which includes the film's condensation: 72% for Al₂O₃. RPBE has no dispersion term, so can put a state that dispersion binds, as it does a large adsorbed molecule, far too high. The methods' agreement is therefore also counted without it. A value “on a cluster” is a hybrid's on the slab, corrected to the named method on a cluster that is cut from it, and so isn't independent of that hybrid's."}, {"for": ["hfac"], "about": "Plane-wave PAW DFT on slabs in the DFT code, with no zero-point terms. A learned potential proposed the structures, r²SCAN+rVV10 converged them, and any other method is a single point on those. This sort of step missed our check against measurements. Against 4 measured apparent activation energies, of silanes with silica's OH and of water with Al–CH₃, with zero-point terms added, r²SCAN+rVV10 was off by 0.27 eV on average (31% of their mean size), and too low in 2. On the same structures the error was 0.26 eV (30%) in HSE06-D3(BJ), 0.28 eV (33%) in rev-vdW-DF2, 0.48 eV (56%) in RPBE. Of 5 differences over 0.3 eV between those cases, r²SCAN+rVV10 had the right sign in 3, and was off by 0.45 eV (55%) on average. One reference was measured in supercritical CO₂, and one is our slope through two measured rates. No barrier of a metal precursor, or on a nitride, was checked. As a rough test of energies, one molecule's ligand exchanges in r²SCAN+rVV10 released this share of a whole cycle's measured heat, which includes the film's condensation: 72% for Al₂O₃. RPBE has no dispersion term, so can put a state that dispersion binds, as it does a large adsorbed molecule, far too high. The methods' agreement is therefore also counted without it."}], "members": [{"member": "acac", "r²SCAN+rVV10": 1.16, "CCSD(T) on a cluster": 1.33, "HSE06-D3(BJ)": 1.12, "rev-vdW-DF2": 1.06, "RPBE": 1.22, "ωB97M-V": 1.32}, {"member": "dmap", "r²SCAN+rVV10": 1.2, "CCSD(T) on a cluster": 1.38, "HSE06-D3(BJ)": 1.17, "rev-vdW-DF2": 1.14, "RPBE": 1.1, "ωB97M-V": 1.3}, {"member": "hfac", "r²SCAN+rVV10": 1.1, "HSE06-D3(BJ)": 1.11, "rev-vdW-DF2": 1.0, "RPBE": 1.06, "ωB97M-V": 1.31}], "agreement": {"margin": 0.03, "all methods but CCSD(T) on a cluster and RPBE": {"on_each_member's_sign": {"agree": 3, "disagree": 0}, "on_each_pair's_order": {"agree": 0, "disagree": 0, "too_close_to_tell": 3}}, "all methods": {"on_each_member's_sign": {"agree": 3, "disagree": 0}, "on_each_pair's_order": {"agree": 0, "disagree": 1, "too_close_to_tell": 2}}, "HSE06-D3(BJ) against r²SCAN+rVV10": {"on_each_member's_sign": {"agree": 3, "disagree": 0}, "on_each_pair's_order": {"agree": 2, "disagree": 0, "too_close_to_tell": 1}, "mean_difference": -0.02, "mean_absolute_difference_as_percent_of_the_mean_size": 2.3, "mean_absolute_difference_in_changes_between_members_as_percent_of_their_mean_size": 50.0}, "rev-vdW-DF2 against r²SCAN+rVV10": {"on_each_member's_sign": {"agree": 3, "disagree": 0}, "on_each_pair's_order": {"agree": 3, "disagree": 0}, "mean_difference": -0.0867, "mean_absolute_difference_as_percent_of_the_mean_size": 7.5, "mean_absolute_difference_in_changes_between_members_as_percent_of_their_mean_size": 40.0}, "ωB97M-V against r²SCAN+rVV10": {"on_each_member's_sign": {"agree": 3, "disagree": 0}, "on_each_pair's_order": {"agree": 0, "disagree": 0, "too_close_to_tell": 3}, "mean_difference": 0.157, "mean_absolute_difference_as_percent_of_the_mean_size": 13.6, "mean_absolute_difference_in_changes_between_members_as_percent_of_their_mean_size": 110.0}, "RPBE against r²SCAN+rVV10": {"on_each_member's_sign": {"agree": 3, "disagree": 0}, "on_each_pair's_order": {"agree": 2, "disagree": 1}, "mean_difference": -0.0267, "mean_absolute_difference_as_percent_of_the_mean_size": 5.8, "mean_absolute_difference_in_changes_between_members_as_percent_of_their_mean_size": 160.0}, "CCSD(T) on a cluster against r²SCAN+rVV10": {"on_each_member's_sign": {"agree": 2, "disagree": 0}, "on_each_pair's_order": {"agree": 1, "disagree": 0}, "mean_difference": 0.175, "mean_absolute_difference_as_percent_of_the_mean_size": 14.8, "mean_absolute_difference_in_changes_between_members_as_percent_of_their_mean_size": 25.0}}}, {"quantity": "the largest rise on the whole way from the reactants to the products, any desorption included, in eV", "methods_and_checks": [{"for": ["acac", "dmap"], "about": "Plane-wave PAW DFT on slabs in the DFT code, with no zero-point terms. A learned potential proposed the structures, r²SCAN+rVV10 converged them, and any other method is a single point on those. This sort of step missed our check against measurements. Against 4 measured apparent activation energies, of silanes with silica's OH and of water with Al–CH₃, with zero-point terms added, r²SCAN+rVV10 was off by 0.27 eV on average (31% of their mean size), and too low in 2. On the same structures the error was 0.26 eV (30%) in HSE06-D3(BJ), 0.28 eV (33%) in rev-vdW-DF2, 0.48 eV (56%) in RPBE. Of 5 differences over 0.3 eV between those cases, r²SCAN+rVV10 had the right sign in 3, and was off by 0.45 eV (55%) on average. One reference was measured in supercritical CO₂, and one is our slope through two measured rates. No barrier of a metal precursor, or on a nitride, was checked. As a rough test of energies, one molecule's ligand exchanges in r²SCAN+rVV10 released this share of a whole cycle's measured heat, which includes the film's condensation: 72% for Al₂O₃. RPBE has no dispersion term, so can put a state that dispersion binds, as it does a large adsorbed molecule, far too high. The methods' agreement is therefore also counted without it. A value “on a cluster” is a hybrid's on the slab, corrected to the named method on a cluster that is cut from it, and so isn't independent of that hybrid's."}, {"for": ["hfac"], "about": "Plane-wave PAW DFT on slabs in the DFT code, with no zero-point terms. A learned potential proposed the structures, r²SCAN+rVV10 converged them, and any other method is a single point on those. This sort of step missed our check against measurements. Against 4 measured apparent activation energies, of silanes with silica's OH and of water with Al–CH₃, with zero-point terms added, r²SCAN+rVV10 was off by 0.27 eV on average (31% of their mean size), and too low in 2. On the same structures the error was 0.26 eV (30%) in HSE06-D3(BJ), 0.28 eV (33%) in rev-vdW-DF2, 0.48 eV (56%) in RPBE. Of 5 differences over 0.3 eV between those cases, r²SCAN+rVV10 had the right sign in 3, and was off by 0.45 eV (55%) on average. One reference was measured in supercritical CO₂, and one is our slope through two measured rates. No barrier of a metal precursor, or on a nitride, was checked. As a rough test of energies, one molecule's ligand exchanges in r²SCAN+rVV10 released this share of a whole cycle's measured heat, which includes the film's condensation: 72% for Al₂O₃. RPBE has no dispersion term, so can put a state that dispersion binds, as it does a large adsorbed molecule, far too high. The methods' agreement is therefore also counted without it."}], "members": [{"member": "acac", "r²SCAN+rVV10": 1.67, "HSE06-D3(BJ)": 1.53, "rev-vdW-DF2": 1.43, "RPBE": 1.46, "ωB97M-V": 1.63}, {"member": "dmap", "r²SCAN+rVV10": 2.06, "HSE06-D3(BJ)": 1.91, "rev-vdW-DF2": 1.86, "RPBE": 1.14, "ωB97M-V": 1.96}, {"member": "hfac", "r²SCAN+rVV10": 1.78, "HSE06-D3(BJ)": 1.57, "rev-vdW-DF2": 1.41, "RPBE": 1.14, "ωB97M-V": 1.67}], "agreement": {"margin": 0.03, "all methods but RPBE": {"on_each_member's_sign": {"agree": 3, "disagree": 0}, "on_each_pair's_order": {"agree": 2, "disagree": 0, "too_close_to_tell": 1}}, "all methods": {"on_each_member's_sign": {"agree": 3, "disagree": 0}, "on_each_pair's_order": {"agree": 0, "disagree": 2, "too_close_to_tell": 1}}, "HSE06-D3(BJ) against r²SCAN+rVV10": {"on_each_member's_sign": {"agree": 3, "disagree": 0}, "on_each_pair's_order": {"agree": 3, "disagree": 0}, "mean_difference": -0.167, "mean_absolute_difference_as_percent_of_the_mean_size": 9.1, "mean_absolute_difference_in_changes_between_members_as_percent_of_their_mean_size": 17.9}, "rev-vdW-DF2 against r²SCAN+rVV10": {"on_each_member's_sign": {"agree": 3, "disagree": 0}, "on_each_pair's_order": {"agree": 2, "disagree": 0, "too_close_to_tell": 1}, "mean_difference": -0.27, "mean_absolute_difference_as_percent_of_the_mean_size": 14.7, "mean_absolute_difference_in_changes_between_members_as_percent_of_their_mean_size": 43.6}, "ωB97M-V against r²SCAN+rVV10": {"on_each_member's_sign": {"agree": 3, "disagree": 0}, "on_each_pair's_order": {"agree": 3, "disagree": 0}, "mean_difference": -0.0833, "mean_absolute_difference_as_percent_of_the_mean_size": 4.5, "mean_absolute_difference_in_changes_between_members_as_percent_of_their_mean_size": 17.9}, "RPBE against r²SCAN+rVV10": {"on_each_member's_sign": {"agree": 3, "disagree": 0}, "on_each_pair's_order": {"agree": 0, "disagree": 2, "too_close_to_tell": 1}, "mean_difference": -0.59, "mean_absolute_difference_as_percent_of_the_mean_size": 32.1, "mean_absolute_difference_in_changes_between_members_as_percent_of_their_mean_size": 182.1}}}, {"quantity": "the saddle's energy from the gas, in eV", "methods_and_checks": [{"for": ["acac", "dmap"], "about": "Plane-wave PAW DFT on slabs in the DFT code, with no zero-point terms. A learned potential proposed the structures, r²SCAN+rVV10 converged them, and any other method is a single point on those. This sort of step missed our check against measurements. Against 4 measured apparent activation energies, of silanes with silica's OH and of water with Al–CH₃, with zero-point terms added, r²SCAN+rVV10 was off by 0.27 eV on average (31% of their mean size), and too low in 2. On the same structures the error was 0.26 eV (30%) in HSE06-D3(BJ), 0.28 eV (33%) in rev-vdW-DF2, 0.48 eV (56%) in RPBE. Of 5 differences over 0.3 eV between those cases, r²SCAN+rVV10 had the right sign in 3, and was off by 0.45 eV (55%) on average. One reference was measured in supercritical CO₂, and one is our slope through two measured rates. No barrier of a metal precursor, or on a nitride, was checked. As a rough test of energies, one molecule's ligand exchanges in r²SCAN+rVV10 released this share of a whole cycle's measured heat, which includes the film's condensation: 72% for Al₂O₃. RPBE has no dispersion term, so can put a state that dispersion binds, as it does a large adsorbed molecule, far too high. The methods' agreement is therefore also counted without it. A value “on a cluster” is a hybrid's on the slab, corrected to the named method on a cluster that is cut from it, and so isn't independent of that hybrid's."}, {"for": ["hfac"], "about": "Plane-wave PAW DFT on slabs in the DFT code, with no zero-point terms. A learned potential proposed the structures, r²SCAN+rVV10 converged them, and any other method is a single point on those. This sort of step missed our check against measurements. Against 4 measured apparent activation energies, of silanes with silica's OH and of water with Al–CH₃, with zero-point terms added, r²SCAN+rVV10 was off by 0.27 eV on average (31% of their mean size), and too low in 2. On the same structures the error was 0.26 eV (30%) in HSE06-D3(BJ), 0.28 eV (33%) in rev-vdW-DF2, 0.48 eV (56%) in RPBE. Of 5 differences over 0.3 eV between those cases, r²SCAN+rVV10 had the right sign in 3, and was off by 0.45 eV (55%) on average. One reference was measured in supercritical CO₂, and one is our slope through two measured rates. No barrier of a metal precursor, or on a nitride, was checked. As a rough test of energies, one molecule's ligand exchanges in r²SCAN+rVV10 released this share of a whole cycle's measured heat, which includes the film's condensation: 72% for Al₂O₃. RPBE has no dispersion term, so can put a state that dispersion binds, as it does a large adsorbed molecule, far too high. The methods' agreement is therefore also counted without it."}], "members": [{"member": "acac", "r²SCAN+rVV10": 1.07, "CCSD(T) on a cluster": 1.18, "HSE06-D3(BJ)": 1.06, "rev-vdW-DF2": 1.09, "RPBE": 1.46, "ωB97M-V": 1.22}, {"member": "dmap", "r²SCAN+rVV10": 1.14, "CCSD(T) on a cluster": 1.32, "HSE06-D3(BJ)": 1.1, "rev-vdW-DF2": 1.09, "RPBE": 1.14, "ωB97M-V": 1.24}, {"member": "hfac", "r²SCAN+rVV10": 0.88, "HSE06-D3(BJ)": 0.91, "rev-vdW-DF2": 0.91, "RPBE": 1.14, "ωB97M-V": 1.06}], "agreement": {"margin": 0.03, "all methods but CCSD(T) on a cluster and RPBE": {"on_each_member's_sign": {"agree": 3, "disagree": 0}, "on_each_pair's_order": {"agree": 2, "disagree": 0, "too_close_to_tell": 1}}, "all methods": {"on_each_member's_sign": {"agree": 3, "disagree": 0}, "on_each_pair's_order": {"agree": 1, "disagree": 1, "too_close_to_tell": 1}}, "HSE06-D3(BJ) against r²SCAN+rVV10": {"on_each_member's_sign": {"agree": 3, "disagree": 0}, "on_each_pair's_order": {"agree": 3, "disagree": 0}, "mean_difference": -0.00667, "mean_absolute_difference_as_percent_of_the_mean_size": 2.6, "mean_absolute_difference_in_changes_between_members_as_percent_of_their_mean_size": 26.9}, "rev-vdW-DF2 against r²SCAN+rVV10": {"on_each_member's_sign": {"agree": 3, "disagree": 0}, "on_each_pair's_order": {"agree": 2, "disagree": 0, "too_close_to_tell": 1}, "mean_difference": 0.0, "mean_absolute_difference_as_percent_of_the_mean_size": 3.2, "mean_absolute_difference_in_changes_between_members_as_percent_of_their_mean_size": 30.8}, "ωB97M-V against r²SCAN+rVV10": {"on_each_member's_sign": {"agree": 3, "disagree": 0}, "on_each_pair's_order": {"agree": 2, "disagree": 0, "too_close_to_tell": 1}, "mean_difference": 0.143, "mean_absolute_difference_as_percent_of_the_mean_size": 13.9, "mean_absolute_difference_in_changes_between_members_as_percent_of_their_mean_size": 30.8}, "RPBE against r²SCAN+rVV10": {"on_each_member's_sign": {"agree": 3, "disagree": 0}, "on_each_pair's_order": {"agree": 1, "disagree": 1, "too_close_to_tell": 1}, "mean_difference": 0.217, "mean_absolute_difference_as_percent_of_the_mean_size": 21.0, "mean_absolute_difference_in_changes_between_members_as_percent_of_their_mean_size": 150.0}, "CCSD(T) on a cluster against r²SCAN+rVV10": {"on_each_member's_sign": {"agree": 2, "disagree": 0}, "on_each_pair's_order": {"agree": 1, "disagree": 0}, "mean_difference": 0.145, "mean_absolute_difference_as_percent_of_the_mean_size": 13.1, "mean_absolute_difference_in_changes_between_members_as_percent_of_their_mean_size": 100.0}}}, {"quantity": "the adsorption energy, in eV", "methods_and_checks": [{"for": ["acac", "dmap"], "about": "Plane-wave PAW DFT on slabs in the DFT code, with no zero-point terms. A learned potential proposed the structures, r²SCAN+rVV10 converged them, and any other method is a single point on those. This sort of step missed our check against measurements. Against 4 measured apparent activation energies, of silanes with silica's OH and of water with Al–CH₃, with zero-point terms added, r²SCAN+rVV10 was off by 0.27 eV on average (31% of their mean size), and too low in 2. On the same structures the error was 0.26 eV (30%) in HSE06-D3(BJ), 0.28 eV (33%) in rev-vdW-DF2, 0.48 eV (56%) in RPBE. Of 5 differences over 0.3 eV between those cases, r²SCAN+rVV10 had the right sign in 3, and was off by 0.45 eV (55%) on average. One reference was measured in supercritical CO₂, and one is our slope through two measured rates. No barrier of a metal precursor, or on a nitride, was checked. As a rough test of energies, one molecule's ligand exchanges in r²SCAN+rVV10 released this share of a whole cycle's measured heat, which includes the film's condensation: 72% for Al₂O₃. RPBE has no dispersion term, so can put a state that dispersion binds, as it does a large adsorbed molecule, far too high. The methods' agreement is therefore also counted without it. A value “on a cluster” is a hybrid's on the slab, corrected to the named method on a cluster that is cut from it, and so isn't independent of that hybrid's."}, {"for": ["hfac"], "about": "Plane-wave PAW DFT on slabs in the DFT code, with no zero-point terms. A learned potential proposed the structures, r²SCAN+rVV10 converged them, and any other method is a single point on those. This sort of step missed our check against measurements. Against 4 measured apparent activation energies, of silanes with silica's OH and of water with Al–CH₃, with zero-point terms added, r²SCAN+rVV10 was off by 0.27 eV on average (31% of their mean size), and too low in 2. On the same structures the error was 0.26 eV (30%) in HSE06-D3(BJ), 0.28 eV (33%) in rev-vdW-DF2, 0.48 eV (56%) in RPBE. Of 5 differences over 0.3 eV between those cases, r²SCAN+rVV10 had the right sign in 3, and was off by 0.45 eV (55%) on average. One reference was measured in supercritical CO₂, and one is our slope through two measured rates. No barrier of a metal precursor, or on a nitride, was checked. As a rough test of energies, one molecule's ligand exchanges in r²SCAN+rVV10 released this share of a whole cycle's measured heat, which includes the film's condensation: 72% for Al₂O₃. RPBE has no dispersion term, so can put a state that dispersion binds, as it does a large adsorbed molecule, far too high. The methods' agreement is therefore also counted without it."}], "members": [{"member": "acac", "r²SCAN+rVV10": -0.09, "CCSD(T) on a cluster": -0.15, "HSE06-D3(BJ)": -0.05, "rev-vdW-DF2": 0.03, "RPBE": 0.24, "ωB97M-V": -0.11}, {"member": "dmap", "r²SCAN+rVV10": -0.06, "CCSD(T) on a cluster": -0.06, "HSE06-D3(BJ)": -0.07, "rev-vdW-DF2": -0.05, "RPBE": 0.03, "ωB97M-V": -0.06}, {"member": "hfac", "r²SCAN+rVV10": -0.22, "HSE06-D3(BJ)": -0.2, "rev-vdW-DF2": -0.09, "RPBE": 0.08, "ωB97M-V": -0.25}], "agreement": {"margin": 0.03, "all methods but CCSD(T) on a cluster and RPBE": {"on_each_member's_sign": {"agree": 2, "disagree": 0, "too_close_to_tell": 1}, "on_each_pair's_order": {"agree": 2, "disagree": 1}}, "all methods": {"on_each_member's_sign": {"agree": 0, "disagree": 2, "too_close_to_tell": 1}, "on_each_pair's_order": {"agree": 1, "disagree": 2}}, "HSE06-D3(BJ) against r²SCAN+rVV10": {"on_each_member's_sign": {"agree": 3, "disagree": 0}, "on_each_pair's_order": {"agree": 2, "disagree": 0, "too_close_to_tell": 1}, "mean_difference": 0.0167, "mean_absolute_difference_as_percent_of_the_mean_size": 18.9, "mean_absolute_difference_in_changes_between_members_as_percent_of_their_mean_size": 31.2}, "rev-vdW-DF2 against r²SCAN+rVV10": {"on_each_member's_sign": {"agree": 2, "disagree": 0, "too_close_to_tell": 1}, "on_each_pair's_order": {"agree": 2, "disagree": 0, "too_close_to_tell": 1}, "mean_difference": 0.0867, "mean_absolute_difference_as_percent_of_the_mean_size": 70.3, "mean_absolute_difference_in_changes_between_members_as_percent_of_their_mean_size": 75.0}, "ωB97M-V against r²SCAN+rVV10": {"on_each_member's_sign": {"agree": 3, "disagree": 0}, "on_each_pair's_order": {"agree": 2, "disagree": 0, "too_close_to_tell": 1}, "mean_difference": -0.0167, "mean_absolute_difference_as_percent_of_the_mean_size": 13.5, "mean_absolute_difference_in_changes_between_members_as_percent_of_their_mean_size": 18.8}, "RPBE against r²SCAN+rVV10": {"on_each_member's_sign": {"agree": 0, "disagree": 2, "too_close_to_tell": 1}, "on_each_pair's_order": {"agree": 1, "disagree": 1, "too_close_to_tell": 1}, "mean_difference": 0.24, "mean_absolute_difference_as_percent_of_the_mean_size": 194.6, "mean_absolute_difference_in_changes_between_members_as_percent_of_their_mean_size": 150.0}, "CCSD(T) on a cluster against r²SCAN+rVV10": {"on_each_member's_sign": {"agree": 2, "disagree": 0}, "on_each_pair's_order": {"agree": 0, "disagree": 0, "too_close_to_tell": 1}, "mean_difference": -0.03, "mean_absolute_difference_as_percent_of_the_mean_size": 40.0, "mean_absolute_difference_in_changes_between_members_as_percent_of_their_mean_size": null}}}, {"quantity": "the reaction energy, in eV", "methods_and_checks": [{"for": ["acac", "dmap"], "about": "Plane-wave PAW DFT on slabs in the DFT code, with no zero-point terms. A learned potential proposed the structures, r²SCAN+rVV10 converged them, and any other method is a single point on those. This sort of step missed our check against measurements. Against 4 measured apparent activation energies, of silanes with silica's OH and of water with Al–CH₃, with zero-point terms added, r²SCAN+rVV10 was off by 0.27 eV on average (31% of their mean size), and too low in 2. On the same structures the error was 0.26 eV (30%) in HSE06-D3(BJ), 0.28 eV (33%) in rev-vdW-DF2, 0.48 eV (56%) in RPBE. Of 5 differences over 0.3 eV between those cases, r²SCAN+rVV10 had the right sign in 3, and was off by 0.45 eV (55%) on average. One reference was measured in supercritical CO₂, and one is our slope through two measured rates. No barrier of a metal precursor, or on a nitride, was checked. As a rough test of energies, one molecule's ligand exchanges in r²SCAN+rVV10 released this share of a whole cycle's measured heat, which includes the film's condensation: 72% for Al₂O₃. RPBE has no dispersion term, so can put a state that dispersion binds, as it does a large adsorbed molecule, far too high. The methods' agreement is therefore also counted without it. A value “on a cluster” is a hybrid's on the slab, corrected to the named method on a cluster that is cut from it, and so isn't independent of that hybrid's."}, {"for": ["hfac"], "about": "Plane-wave PAW DFT on slabs in the DFT code, with no zero-point terms. A learned potential proposed the structures, r²SCAN+rVV10 converged them, and any other method is a single point on those. This sort of step missed our check against measurements. Against 4 measured apparent activation energies, of silanes with silica's OH and of water with Al–CH₃, with zero-point terms added, r²SCAN+rVV10 was off by 0.27 eV on average (31% of their mean size), and too low in 2. On the same structures the error was 0.26 eV (30%) in HSE06-D3(BJ), 0.28 eV (33%) in rev-vdW-DF2, 0.48 eV (56%) in RPBE. Of 5 differences over 0.3 eV between those cases, r²SCAN+rVV10 had the right sign in 3, and was off by 0.45 eV (55%) on average. One reference was measured in supercritical CO₂, and one is our slope through two measured rates. No barrier of a metal precursor, or on a nitride, was checked. As a rough test of energies, one molecule's ligand exchanges in r²SCAN+rVV10 released this share of a whole cycle's measured heat, which includes the film's condensation: 72% for Al₂O₃. RPBE has no dispersion term, so can put a state that dispersion binds, as it does a large adsorbed molecule, far too high. The methods' agreement is therefore also counted without it."}], "members": [{"member": "acac", "r²SCAN+rVV10": 1.58, "HSE06-D3(BJ)": 1.48, "rev-vdW-DF2": 1.43, "RPBE": 0.85, "ωB97M-V": 1.53}, {"member": "dmap", "r²SCAN+rVV10": 2.01, "HSE06-D3(BJ)": 1.84, "rev-vdW-DF2": 1.81, "RPBE": 0.85, "ωB97M-V": 1.9}, {"member": "hfac", "r²SCAN+rVV10": 1.55, "HSE06-D3(BJ)": 1.36, "rev-vdW-DF2": 1.32, "RPBE": 0.7, "ωB97M-V": 1.42}], "agreement": {"margin": 0.03, "all methods but RPBE": {"on_each_member's_sign": {"agree": 3, "disagree": 0}, "on_each_pair's_order": {"agree": 2, "disagree": 0, "too_close_to_tell": 1}}, "all methods": {"on_each_member's_sign": {"agree": 3, "disagree": 0}, "on_each_pair's_order": {"agree": 1, "disagree": 0, "too_close_to_tell": 2}}, "HSE06-D3(BJ) against r²SCAN+rVV10": {"on_each_member's_sign": {"agree": 3, "disagree": 0}, "on_each_pair's_order": {"agree": 2, "disagree": 0, "too_close_to_tell": 1}, "mean_difference": -0.153, "mean_absolute_difference_as_percent_of_the_mean_size": 8.9, "mean_absolute_difference_in_changes_between_members_as_percent_of_their_mean_size": 19.6}, "rev-vdW-DF2 against r²SCAN+rVV10": {"on_each_member's_sign": {"agree": 3, "disagree": 0}, "on_each_pair's_order": {"agree": 2, "disagree": 0, "too_close_to_tell": 1}, "mean_difference": -0.193, "mean_absolute_difference_as_percent_of_the_mean_size": 11.3, "mean_absolute_difference_in_changes_between_members_as_percent_of_their_mean_size": 17.4}, "ωB97M-V against r²SCAN+rVV10": {"on_each_member's_sign": {"agree": 3, "disagree": 0}, "on_each_pair's_order": {"agree": 2, "disagree": 0, "too_close_to_tell": 1}, "mean_difference": -0.0967, "mean_absolute_difference_as_percent_of_the_mean_size": 5.6, "mean_absolute_difference_in_changes_between_members_as_percent_of_their_mean_size": 17.4}, "RPBE against r²SCAN+rVV10": {"on_each_member's_sign": {"agree": 3, "disagree": 0}, "on_each_pair's_order": {"agree": 1, "disagree": 0, "too_close_to_tell": 2}, "mean_difference": -0.913, "mean_absolute_difference_as_percent_of_the_mean_size": 53.3, "mean_absolute_difference_in_changes_between_members_as_percent_of_their_mean_size": 93.5}}}]}